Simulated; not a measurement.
{"formula": "MoNiAs", "space_group": "Pnma", "property": "Bader charges", "method": {"name": "r²SCAN, with Bader's analysis of the density", "program": "our DFT code", "known_error": "In our tests on over 100 crystals, our DFT code's and VASP's mean charges of an element differed by 0.01 e in the median, and by about 0.3 e at most, in perchlorates, where our DFT code's match a calculation with all the electrons."}, "notes": ["A Bader charge is not an oxidation state: in a salt it's usually smaller, and in an alloy it also counts how the atoms share the space.", "Our own script averages the atoms' charges, and gives any maximum of the density on a bond between two like atoms of a non-metal or metalloid to those atoms.", "Electrons between the atoms, as in an electride, count as an atom's unless the density has a maximum there.", "The remaining notes are on the crystal's structure and ground state.", "r²SCAN can give a metal moments that are too large, or that the real one lacks, and can choose the wrong order."], "structure": {"cell": {"a": 5.96, "b": 3.821, "c": 7.093}, "sites": [["Mo", "4c", 0.02, 0.25, 0.1727], ["Ni", "4c", 0.151, 0.25, 0.5677], ["As", "4c", 0.2684, 0.25, 0.8804]], "relaxed_in": "r²SCAN", "starting_structure": "a calculated one from the Alexandria database"}, "values": {"mean_charges_e": {"Mo": 0.7, "Ni": -0.07, "As": -0.63}, "mean_basin_volumes_Å3": {"Mo": 14.4, "Ni": 10.9, "As": 15.1}}, "ground_state": {"method": "r²SCAN", "program": "our DFT code", "energy_above_hull_meV_per_atom": 81, "magnetic_order": "ferromagnetic"}, "notes_on_the_results": {"notes": ["The remaining notes are on the crystal's structure and ground state.", "Another structure of this formula, one built by analogy with a form of CrNiAs, in space group P-62m, lies 34 meV per atom below the crystal."]}, "run_times": {"this_property": ["Our DFT code, r²SCAN single point with Bader charges (12 atoms, 540 k-points, spin-polarised): 81 s on 16 vCPUs (Intel Xeon)."]}}